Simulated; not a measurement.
{"step": "Al(C2H5)(dmap)* → Al(C2H5)* + dmap*", "abbreviations": {"dmap": "1-dimethylamino-2-propoxide, C5H12NO"}, "face": "θ-CuAl₂(101)", "about": "Part of a network of reactions for the thermal atomic layer deposition of CuAl2 on itself. The slab was cut from the crystal at rev-vdW-DF2's lattice (a = 6.044, c = 4.870 Å), and is 6.3 Å thick, with its lowest 42% of atoms held and Al and Cu outermost. In rev-vdW-DF2 its surface energy is 20% above that of the lowest face that was tried, (001), at chemical potentials midway between those of the film's equilibria with its two neighbouring solids. In rev-vdW-DF2's tests of this slab with Cl, CO and an adatom, a finer k-mesh than the energies' moved an energy of adsorption by up to 0.03 eV (2.5%), a wider cell (where the site was the same) by 0.01 eV (1.1%), and more held layers by 0.11 eV (10.4%), where the percentages are of those energies' mean size. By rev-vdW-DF2's static energies this ending would take up more Al even at the film's Al-poor limit, so a lone fragment here binds to a face that would probably be partly covered. The film is taken to be this form of the crystal, though it may grow in another, or be amorphous.", "method": "Plane-wave PAW DFT in our DFT code. rev-vdW-DF2 made the structures and vibrations, from starts that learned potentials proposed, and r²SCAN+rVV10, optB88-vdW and RPBE are single points on those structures. optB88-vdW is close kin to rev-vdW-DF2, so their agreement shows little, and RPBE has no dispersion, so it binds large fragments too weakly. A star marks what is adsorbed. Each fragment is alone in its cell on a clean face, where a film that grows is crowded and rough. Energies are electronic, with no zero-point energy unless they say so. The slab is Al64Cu32, with its lowest 40 atoms held, in a cell of 1.88 nm² by 25 Å, with a dipole correction. Its k-mesh is 2×2 shifted for structures and 2×2 shifted for energies, which are extrapolated from a Gaussian smearing of 0.2 eV. Each energy had a search for lower electronic states. rev-vdW-DF2's also tested for a magnet, and the other methods have spin only where it found one. Wavenumbers are with the slab held still, so by the reduced mass the stretch of a bond to one of its atoms is too low, by up to about half where that atom is much the lighter. Reactants and products are each at their lowest found, and apart, from runs that aren't among those timed here. Atoms count as bonded within 1.22 times the sum of their covalent radii plus 0.1 Å, and hollows of different stacking aren't told apart.", "search": "The learned potential PET-MAD began 32 scans, and refined the lowest, which it also tried at 24 other places. Another learned potential climbed from 32 copies of the lowest tops. DFT tried 3 of the lowest paths, and a lower one may exist. Moves between sites and conformers are taken to be faster than the step. One calculator jumped between all these structures, which is the likely cause of any warning on its trajectory's energy.", "known_errors": ["Against 15 barriers of small molecules on Ru, Rh, Ir and NiAl, derived from measurements (three are those of functionals that match molecular beams, one of them RPBE), the mean absolute error was 0.41 eV (46% of the mean size) in rev-vdW-DF2, 0.50 (55%) in r²SCAN+rVV10, 0.35 (39%) in optB88-vdW and 0.16 (18%) in RPBE. On average rev-vdW-DF2 put the 7 from the gas 0.56 eV (77%) too low, the 5 splittings on the surface 0.29 eV (31%) too low and the 3 recombinations 0.28 eV (22%) too high. In rev-vdW-DF2, 29 differences between them of over 0.2 eV (0.87 on average) were 58% off, and 86% had the right sign. So rev-vdW-DF2 missed our pass mark (0.2 eV and 25%, with differences under 50% off and 85% right in sign). RPBE met it. Trends between faces are barely tested. No measured case had a halogen, a precursor or a large ligand, or was on Mo or a silicide.", "In all 26 whole reactions that were checked against tabulated enthalpies (of metal halides, carbonyls and RuO₄), all four methods put the way from the gaseous precursor to the film too far uphill, by a mean 1.6 to 1.9 eV a molecule (47% to 57% of the mean size). Their spread doesn't show this error, and how it's shared among the steps is unknown.", "A random 162 steps were searched again on PET-MAD alone, about three times as hard and from another seed. In rev-vdW-DF2 its top was over 0.1 eV lower (about 14% of a typical barrier) in 24, and that much higher in 11. Only 10 of the lower ones were converged saddles that lead to the products, and those were at most 0.5 eV lower.", "As a test of the program alone, VASP made r²SCAN+rVV10 single points on the same structures for 1099 steps of smaller fragments without spin. Its barriers differed from our DFT code's by a mean 0.004 eV (0.6% of their mean size), and by at most 0.03."], "outcome": "The top is a saddle that was converged on DFT's forces, with a negative curvature along its mode. DFT relaxations from its two sides gave the structures before and after it. Those could stop at 0.05 eV/Å, so either may be a shelf and no true minimum.", "top_above_the_reactants_eV": {"rev-vdW-DF2": 1.45, "r²SCAN+rVV10": 1.58, "optB88-vdW": 1.49, "RPBE": 1.23, "range": "0.35 eV, 24% of their mean size (0.13 eV without RPBE)"}, "reaction_energy_eV": {"rev-vdW-DF2": 0.45, "r²SCAN+rVV10": 0.58, "optB88-vdW": 0.51, "RPBE": 0.47, "range": "0.13 eV, 26% of their mean size (0.13 eV without RPBE)", "signs": "agree"}, "rates": {"about": "By transition-state theory, at kT/h over the highest in free energy of the top and the two sides, with no tunnelling, diffusion or count of equivalent paths. Where two fragments meet, a constant is per site, and is to be multiplied by both coverages. The adsorbate's atoms vibrate harmonically on a rigid slab, with imaginary modes and those under 50 cm⁻¹ raised to that, which understates the entropy of what is loosely bound.", "°C": [200, 300, 400], "forward": {"rev-vdW-DF2_zero_point_change_to_the_top_eV": -0.07, "rev-vdW-DF2_prefactor_over_the_top_at_300_°C_per_s": "5.0e+13", "log10_rate_constant_per_s": {"rev-vdW-DF2": [-1.1, 1.5, 3.4], "r²SCAN+rVV10": [-2.4, 0.4, 2.5], "optB88-vdW": [-1.5, 1.2, 3.1], "RPBE": [1.2, 3.4, 5.0], "range": [3.6, 3.0, 2.5], "range_without_RPBE": [1.3, 1.1, 0.9]}}, "backward": {"rev-vdW-DF2_zero_point_change_to_the_top_eV": -0.03, "rev-vdW-DF2_prefactor_over_the_top_at_300_°C_per_s": "1.4e+13", "log10_rate_constant_per_s": {"rev-vdW-DF2": [2.8, 4.6, 5.9], "r²SCAN+rVV10": [2.9, 4.7, 6.0], "optB88-vdW": [3.1, 4.9, 6.1], "RPBE": [5.3, 6.7, 7.7], "range": [2.5, 2.1, 1.8], "range_without_RPBE": [0.3, 0.3, 0.2]}}}, "in_rev-vdW-DF2": {"apart": {"Al(C2H5)(dmap)*": "Al to 1 Al and 1 Cu; O to 1 Al", "Al(C2H5)*": "Al to 5 Al and 1 Cu", "dmap*": "O to 2 Al; N to 1 Al"}, "along_the_path": {"before": {"eV_against_the_top_on_the_structures_mesh": -1.4, "parting_Al1–N19_Å": 2.09, "bonded": "Al to 1 Al and 1 Cu; O to 1 Al"}, "top": {"eV_against_the_top_on_the_structures_mesh": 0.0, "parting_Al1–N19_Å": 3.27, "bonded": "Al to 2 Al and 1 Cu; O to 1 Al"}, "after": {"eV_against_the_top_on_the_structures_mesh": -0.95, "parting_Al1–N19_Å": 4.91, "bonded": "Al to 5 Al and 1 Cu; O to 1 Al and 1 Cu; N to 1 Al"}}, "at_the_top": {"bonds_to_the_slab_Å": {"Al1–Cu(s)": [2.32], "Al1–Al(s)": [2.76, 2.94], "O15–Al(s)": [1.76]}, "own_bonds_Å": {"Al1–C2": 1.99, "C2–C5": 1.53, "C9–C13": 1.52, "C13–O15": 1.43, "C13–C16": 1.53, "C16–N19": 1.47, "N19–C20": 1.46, "N19–C24": 1.46}, "bader_charge_e": -0.22, "bader_charges_e": {"Al1": 1.32, "C2": -0.67, "C5": 0.03, "C9": 0.02, "C13": 0.51, "O15": -1.34, "C16": 0.32, "N19": -0.96, "C20": 0.33, "C24": 0.32}, "work_function_eV": {"clean": 4.58, "with_it": 3.93}, "d_band_centre_of_the_bonded_atoms_when_clean_eV": -3.3, "largest_move_of_a_slab_atom_Å": 0.33, "wavenumbers_cm-1": "95i 19 28 41 51 61 85 107 116 128 147 168 179 196 222 223 251 272 283 314 340 379 412 467 516 560 571 583 822 871 885 903 926 938 978 1013 1027 1059 1070 1080 1116 1138 1149 1179 1197 1239 1264 1301 1330 1351 1363 1364 1381 1388 1409 1421 1425 1431 1433 1440 1441 1445 1450 1458 2808 2833 2842 2882 2921 2923 2939 2946 2957 2960 2972 2979 2990 3003 3010 3017 3032", "structure_Å": "Al1 0.00 0.00 1.32; C2 -1.18 0.10 2.91; H3 -2.19 -0.19 2.58; H4 -0.87 -0.70 3.61; C5 -1.22 1.47 3.59; H6 -1.60 2.24 2.91; H7 -0.22 1.80 3.92; H8 -1.87 1.46 4.48; C9 2.32 -5.28 3.22; H10 1.23 -5.45 3.30; H11 2.74 -6.06 2.57; H12 2.77 -5.39 4.22; C13 2.60 -3.91 2.63; H14 3.70 -3.79 2.53; O15 2.01 -3.84 1.32; C16 2.05 -2.83 3.57; H17 2.53 -3.02 4.56; H18 0.97 -2.99 3.70; N19 2.26 -1.43 3.19; C20 1.91 -0.57 4.32; H21 2.60 -0.72 5.18; H22 1.96 0.49 4.02; H23 0.89 -0.79 4.67; C24 3.65 -1.15 2.82; H25 3.75 -0.08 2.58; H26 3.94 -1.72 1.92; H27 4.36 -1.40 3.64; Al(s) -0.66 -1.99 -0.75; Cu(s) 1.48 -0.54 -0.39; Al(s) 1.40 1.97 -0.02; Al(s) 2.14 -2.81 -0.09"}}, "notes": ["Whatever has over nine atoms other than H is in a wider cell than the rest. Each energy is taken against its own cell's clean slab."], "run_times": ["a search for a fragment's poses with the learned potential PET-MAD (123 atoms): 1,156 s on 16 vCPUs (Intel Xeon).", "a search for a step's saddles with the learned potential PET-MAD (123 atoms): 2,552 s on 16 vCPUs (AMD EPYC).", "rev-vdW-DF2 search for a saddle and its ends in our DFT code, with the learned potential PET-MAD choosing the steps (123 atoms): 2,654 s on 16 vCPUs (Intel Xeon).", "rev-vdW-DF2 relaxation of a slab in our DFT code (96 atoms): 142 s on 16 vCPUs (Intel Xeon).", "rev-vdW-DF2 single point on a slab in our DFT code, with a search for lower electronic states, 3 runs (96 to 123 atoms): 40 to 268 s each on 16 vCPUs (Intel Xeon).", "r²SCAN+rVV10 single point on a slab in our DFT code, with a search for lower electronic states, 2 runs (96 to 123 atoms): 136 to 244 s each on 16 vCPUs (Intel Xeon).", "optB88-vdW single point on a slab in our DFT code, with a search for lower electronic states, 2 runs (96 to 123 atoms): 31 to 65 s each on 16 vCPUs (AMD EPYC).", "RPBE single point on a slab in our DFT code, with a search for lower electronic states, 2 runs (96 to 123 atoms): 27 to 120 s each on 16 vCPUs (AMD EPYC, Intel Xeon).", "searches for saddles and their ends with a learned potential, and not DFT (123 atoms): 29 s on one shared H100.", "rev-vdW-DF2 force constants of an adsorbate by finite differences in our DFT code, 5 runs (123 atoms): 1,247 to 2,345 s each on 16 vCPUs (Intel Xeon)."]}